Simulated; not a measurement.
{"formula": "CaNTe", "space_group": "P2_1/c", "property": "relaxed structure and formation energy", "method": {"name": "r²SCAN+rVV10", "program": "dft"}, "notes": ["A learned potential took the relaxation's first steps, and DFT finished it. No distortion of lower symmetry was looked for, except any that an order of spins or orbitals brings, so the crystal may be unstable against one.", "The values with spin–orbit coupling rest on a further run, with no atom moved. All the others leave it out.", "The hull is built from a list of measured and predicted phases of these elements, in the same method. Most of those were relaxed by a learned potential and then loosely by DFT, which in a few left the potential's cell as it was.", "The formation energy is relative to fcc Ca, N₂ molecules and trigonal Te.", "Our list of phases has no other structure of this formula, so none was compared.", "The gap in r²SCAN+rVV10 is typically 20 to 30% too narrow, by our tests.", "With spin–orbit coupling a gap in r²SCAN+rVV10 is usually too narrow, so it needn't be nearer the real one than the gap without."], "values": {"formation_energy_eV_per_atom": -1.198, "energy_above_hull_meV_per_atom": 102, "cohesive_energy_eV_per_atom": 4.37, "band_gap_eV": 1.73, "gap_is_direct": false, "least_direct_gap_eV": 1.81, "density_g_per_cm3": 3.4, "volume_Å3_per_atom": 29.6, "magnetic_order": "none", "formation_energy_with_spin_orbit_eV_per_atom": -1.192, "band_gap_with_spin_orbit_eV": 1.52, "least_direct_gap_with_spin_orbit_eV": 1.59, "dimensions_of_bonding": 3, "is_polar": false, "nearest_neighbours_Å": {"N–N": 1.1, "Ca–N": 2.72, "Ca–Te": 3.13}, "neighbours": {"Ca": "1 N at 2.72 Å and 5 Te (2 at 3.13, 2 at 3.14 and 1 at 3.16 Å) [CaNTe₅ octahedron, angles 74 to 99°]", "N": "1 N at 1.10 Å and 1 Ca at 2.72 Å", "Te": "5 Ca (2 at 3.13, 2 at 3.14 and 1 at 3.16 Å)"}, "lowest_mixture_of_other_formulas": [{"formula": "CaTe", "space_group": "Fm-3m", "share_of_atoms": 0.667, "formation_energy_eV_per_atom": -1.927, "structure_is_from": "the Materials Project"}, {"formula": "N2", "space_group": "P4_2/mnm", "share_of_atoms": 0.333, "formation_energy_eV_per_atom": -0.047, "structure_is_from": "the Materials Project"}], "energy_above_that_mixture_meV_per_atom": 102}, "structure": {"cell": {"a": 9.361, "b": 4.4, "c": 8.878, "beta": 103.75}, "sites": [["Ca", "4e", 0.1619, 0.2485, 0.4156], ["N", "4e", 0.4471, 0.0596, 0.4868], ["Te", "4e", 0.1853, 0.7498, 0.1714]], "relaxed_in": "r²SCAN+rVV10", "before_relaxation": {"source": "a calculated one from the Alexandria database", "space_group": "P2_1/c", "cell": {"a": 9.628, "b": 4.432, "c": 8.94, "beta": 103.39}, "sites": [["Ca", "4e", 0.1583, 0.2471, 0.4143], ["N", "4e", 0.4465, 0.0555, 0.4865], ["Te", "4e", 0.1804, 0.7497, 0.1698]]}}, "notes_on_the_results": {"notes": ["Through its 1 N and 5 Te, Ca shares edges with 8 Ca, and corners with 4 Ca (Ca–Te–Ca 172°).", "No moments survive from a start with parallel spins.", "The band gap is indirect, from Γ to the zone-boundary point k = (0.5, 0, 0). The least direct gap lies at Γ. Here k is in the reciprocal axes of the conventional cell."], "on_the_method": {"known_error": "On compounds with a large volume per atom in our tests, it missed measured formation enthalpies by 0.06 eV per atom and volumes by 1.7% on average. Its competing phases and elements may have used any of our builds. Put on one zero, their energies agreed within 0.13 meV per atom in nine of ten, but about one magnetic run in fifty ended in another state."}}, "run_times": {"relaxation_and_ground_state": ["The learned potential PET-MAD, first guess at the structure, which DFT may not use (12 atoms): 11 s on 4 vCPUs (AMD EPYC).", "r²SCAN+rVV10 single point, 2 runs (12 atoms): 9 s (24 k-points) and 15 s (30 k-points, spin-polarised) on 4 vCPUs (AMD EPYC).", "r²SCAN+rVV10 single point (12 atoms, 100 k-points): 8 s on 16 vCPUs (AMD EPYC).", "r²SCAN+rVV10 relaxation (12 atoms, 30 k-points, 5 steps): 10 s on 16 vCPUs (AMD EPYC).", "r²SCAN+rVV10 single point with band energies (12 atoms, 30 k-points, bands at 84 k-points): 11 s on 16 vCPUs (AMD EPYC).", "r²SCAN+rVV10 single point with band energies (12 atoms, 30 k-points, bands at 22 k-points): 17 s on 4 vCPUs (AMD EPYC).", "r²SCAN+rVV10+SOC single point with band energies, 2 runs (12 atoms, 24 k-points): 11 s (with a search for the band edges over many further k-points) and 12 s (bands at 13 k-points) on 16 vCPUs (AMD EPYC).", "Together these used 17 vCPU-minutes."]}}